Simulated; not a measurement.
{"formula": "LiYF4", "space_group": "I4_1/a", "property": "the band gap in the modified Becke–Johnson potential, a semilocal stand-in for a hybrid", "method": {"name": "the mBJ potential, starting from the crystal as relaxed in r²SCAN", "program": "VASP 6.6.1", "run_in": "mBJ", "in_general": "Tran and Blaha's potential (2009) is made for gaps. It is self-consistent on the ground state's structure and magnetic order, without spin–orbit coupling. In our tests against measured gaps, it erred by 0.2 eV without bias for 29 common s–p semiconductors, where r²SCAN was 0.55 too low. mBJ averaged 0.7 too low for wide-gap insulators, 0.4 for empty d shells and 1.3 for copper(I). Open d shells can be far off. VASP gives the potential and its levels, and our own scripts find the band edges.", "caveats": ["The authors of mBJ fitted its two parameters to the measured band gaps of 23 solids, and this crystal may have been among them."]}, "structure": {"origin_choice": 2, "cell": {"a": 5.158, "c": 10.728}, "sites": [["Li", "4a", 0, 0.25, 0.125], ["Y", "4b", 0, 0.25, 0.625], ["F", "16f", 0.1636, 0.0306, 0.7941]], "relaxed_in": "r²SCAN", "starting_structure": "a measured one from the Crystallography Open Database"}, "values": {"band_gap_in_mBJ_in_eV": 9.72, "excess_of_the_least_direct_gap_over_the_band_gap_in_mBJ_in_eV": 0.07}, "notes_on_the_results": {"notes": ["Band gap in mBJ, by VASP, on the structure that r²SCAN gave: 9.72 eV, indirect, from the zone-boundary point k = (0, 0, 1) to a point near k = (0.35, 0.26, 0). The least direct gap is 9.79 eV, at a point near k = (0.42, 0.05, 0). Here k is in the reciprocal axes of the conventional cell.", "The potential's strength c, which follows from the cell's mean of |∇ρ|/ρ, is 1.54. Becke and Johnson's own potential has c = 1.", "Band gap in r²SCAN itself, by our DFT code in the ground state: 8.92 eV, indirect, from the zone-boundary point k = (0, 0, 1) to Γ."]}, "run_times": {"this_calculation": ["VASP, mBJ ground state and band-edge search (12 atoms, 75 k-points): 93 s on 16 vCPUs (Intel Xeon)."]}}